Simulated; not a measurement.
{"formula": "CdCr2O4", "space_group": "Fd-3m", "property": "relaxed structure and ground state", "method": {"name": "r²SCAN+D4", "program": "dft", "in_general": "The crystal is relaxed with density functional theory in a plane-wave PAW code, using r²SCAN+D4, with spin. That is r²SCAN, a meta-GGA functional, with the D4 correction for dispersion forces. DFT starts from a learned potential's guess (PET-MAD or PET-OMat) where that lies near the starting structure, and from the starting structure too where the guess goes far. A few collinear magnetic orders are tried wherever a moment survives, and the relaxation keeps the starting symmetry unless such an order lowers it. All this is at 0 K, for perfectly ordered crystals, without zero-point energy, spin–orbit coupling or a Hubbard U. D4 adds an attraction between pairs of atoms, whose strength goes by their elements, their numbers of neighbours and their estimated charges, and a term for triples. For many elements the pairs' strength can change abruptly with the number of neighbours, which put steps of up to 40 meV per atom in the energies of their measured crystals as we scaled the cells. Such steps turned up with Be, Na, Mg, K, Ca, Cr, Mn, Fe, Co, Ni, Rb, Sr, Tc, Ru, Pd, In, Sn, Cs, Ba, Eu, Re, Os, Tl and Pb, though seldom with some of them. Smaller ones, of up to about 7 meV per atom, also turned up with some of the other elements, most often Mo and W."}, "notes": ["The dispersion term of r²SCAN+D4 can change abruptly with an atom's number of neighbours. As we scaled measured crystals' cells, this put steps of up to 41 meV per atom in the energies of some with Cr. We didn't check this crystal or its elements' references for such a step. One could make its cell and energy wrong."], "values": {"volume_Å3_per_atom": 11.29, "density_g_per_cm3": 5.89, "formation_energy_eV_per_atom": -2.188, "band_gap_eV": 2.3, "least_direct_gap_eV": 2.48, "magnetic_order": "antiferromagnetic", "net_spin_moment_μB_per_formula_unit": 0.0, "largest_atomic_spin_moment_μB": 2.43}, "structure": {"origin_choice": 2, "cell": {"a": 8.582}, "sites": [["Cd", "8a", 0.125, 0.125, 0.125], ["Cr", "16d", 0.5, 0.5, 0.5], ["O", "32e", 0.2684, 0.2684, 0.2684]], "relaxed_in": "r²SCAN+D4", "starting_structure": "a measured one from the Crystallography Open Database", "before_relaxation": {"space_group": "Fd-3m", "origin_choice": 2, "cell": {"a": 8.596}, "sites": [["Cd", "8a", 0.125, 0.125, 0.125], ["Cr", "16d", 0.5, 0.5, 0.5], ["O", "32e", 0.2646, 0.2646, 0.2646]]}}, "measured": ["Measured at an unlisted temperature: a = 8.596 Å (Raccah et al., Journal of Applied Physics, 1966; COD 9012052). The relaxed volume is 0.5% smaller. In the measured cell, the relaxed fractional coordinates put every atom within 0.06 Å of its measured place."], "notes_on_the_results": {"notes": ["Relaxed CdCr₂O₄: space group Fd-3m, 14 atoms in the primitive cell, 11.29 Å³ per atom, 5.89 g/cm³", "Neighbours: Cd has 4 O at 2.13 Å [CdO₄ tetrahedron]. Cr has 6 O at 2.00 Å [CrO₆ octahedron, angles 81 to 99°]. O has 3 Cr at 2.00 Å and 1 Cd at 2.13 Å. The shortest Cr–Cr distance is 3.03 Å, Cd–Cr 3.56 Å and Cd–Cd 3.72 Å.", "Formation energy: −2.188 eV per atom, from hcp Cd (space group P6_3/mmc), antiferromagnetic bcc Cr (space group Im-3m) and O₂ molecules.", "Magnetism: antiferromagnetic, with no net moment. Spins are opposed in 2/3 of the Cr–Cr pairs at 3.03 Å. The spins form (210) layers 1.0 Å apart, two up and two down. The moments within atomic spheres, whose radii are about 0.4 of each atom's shortest bond and so grow with it, are Cr ±2.43 μB.", "This is the lowest state found from six collinear starts. On the structure relaxed from parallel spins, rougher runs with fewer k-points give the states these energies in meV per Cr, by the share of Cr–Cr pairs that are opposed: this order (2/3 at 3.04 Å and 1/3 at 5.26 Å), −1.9; 1/3 at 3.04 Å and 2/3 at 5.26 Å, −1.3; parallel, 0; half at 3.04 Å and half at 5.26 Å, +0.6. With each relaxed and with the full k-points, this state lies 3.2 meV per Cr below parallel spins. The list leaves out further states, from +0.9 up.", "This order strains the crystal by up to 0.4% and shifts atoms by up to 0.01 Å, which is averaged out in the structure above.", "Band gap (r²SCAN+D4): 2.30 eV, indirect. The least direct gap is 2.48 eV. That is in the zone of the magnetic cell, which is twice as large as the crystal's primitive cell and folds its bands."]}, "run_times": {"this_calculation": ["r²SCAN+D4 single point, 8 runs: from 5 s (14 atoms, 4×4×4 k-mesh, light settings) to 59 s (28 atoms, 32 k-points, spin-polarised, light settings) on 4 vCPUs, summing to 3.5 min.", "r²SCAN+D4 single point (28 atoms, 108 k-points, spin-polarised): 26 s on 16 vCPUs (AMD EPYC).", "r²SCAN+D4 relaxation (14 atoms, 4×4×4 k-mesh, spin-polarised, 5 steps): 59 s on 4 vCPUs (Intel Xeon).", "r²SCAN+D4 relaxation, 2 runs (spin-polarised): 38 s (14 atoms, 4×4×4 k-mesh, 4 steps) and 1.8 min (28 atoms, 36 k-points, 6 steps) on 16 vCPUs (Intel Xeon).", "r²SCAN+D4 single point with band energies, 3 runs (28 atoms, 108 k-points, spin-polarised): from 35 s (bands at 12 k-points) to 63 s (bands at 64 k-points) on 16 vCPUs (AMD EPYC), summing to 2.4 min.", "Together these used 1.7 vCPU-hours."]}}